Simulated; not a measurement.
{"formula": "LaPt2B", "space_group": "P6_222", "property": "Seebeck coefficient against doping and temperature", "of": {"carriers": "electrons"}, "method": {"name": "Boltzmann equation at a constant relaxation time, on HSE06's bands with spin–orbit coupling, as our own script fitted them to its levels and r²SCAN's", "program": "The DFT code and BoltzTraP2 26.3.1", "known_error": "In our tests on five undoped semimetals at 300 K, it had the wrong sign in two, and missed the measured coefficients by 8 to 79 μV/K, while it gave another, Fe₂VAl, a false gap of about 1 eV. In later tests with the DFT code on ScAs and WSi₂, whose bands overlap by over 1 eV, it had the right signs, and missed their small coefficients by up to 7 μV/K. Our only test on a doped crystal whose bands overlap by over 0.1 eV in r²SCAN was Cu₃SbSe₄, which is really a semiconductor, and there it missed measured coefficients by up to 370 μV/K."}, "notes": ["Each mass is that of one parabolic band with as many electrons and the same conductivity or Seebeck coefficient. Those are of the electrons alone, and count the undoped crystal's own among them.", "The values without an axis are for grains of all orientations side by side.", "While one sign of carrier conducts, the coefficient depends on how the relaxation time changes with energy, and not on its length. The second set of values has scattering in proportion to the density of states, which in doped crystals missed measurements by more, nearly always falling short, and sometimes had the wrong sign. Among undoped semimetals it had the measured sign in CoSi, NbP, NbAs, TaAs and ScAs, but on r²SCAN's bands not in Fe₂VAl.", "Doping only moves the Fermi level in the static crystal's bands, which is crude at 10²¹ per cm³. Phonon drag and polarons are left out, and whether the crystal can be so doped or so heated isn't calculated."], "caution": "Some of these results are doubtful; see the notes after them.", "structure": {"cell": {"a": 5.553, "c": 7.978}, "sites": [["La", "3c", 0.5, 0, 0], ["Pt", "6i", 0.1544, 0.3088, 0], ["B", "3d", 0.5, 0, 0.5]], "relaxed_in": "r²SCAN", "starting_structure": "a measured one from the Crystallography Open Database"}, "values": {"net_doping_per_cm3": [1e+18, 1e+19, 1e+20, 1e+21], "seebeck_coefficient_microvolt_per_K": {"300 K": [1, 1, 1, -2], "600 K": [0, 0, 0, -4], "900 K": [-2, -2, -3, -7]}, "seebeck_coefficient_with_scattering_by_density_of_states_microvolt_per_K": {"300 K": [0, 0, -1, -11], "600 K": [-3, -3, -4, -6], "900 K": [-3, -3, -3, -3]}, "seebeck_coefficient_by_axis_microvolt_per_K": {"a": {"300 K": [-6, -6, -6, -7], "600 K": [-14, -14, -14, -14], "900 K": [-23, -23, -22, -22]}, "c": {"300 K": [13, 13, 13, 7], "600 K": [21, 21, 21, 13], "900 K": [26, 26, 26, 17]}}, "conductivity_over_relaxation_time_1e18_per_ohm_m_s": {"300 K": [130, 130, 130, 130], "600 K": [130, 130, 130, 130], "900 K": [130, 130, 130, 130]}, "conductivity_over_relaxation_time_by_axis_1e18_per_ohm_m_s": {"a": {"300 K": [120, 120, 120, 130], "600 K": [120, 120, 120, 130], "900 K": [120, 120, 120, 130]}, "c": {"300 K": [160, 160, 160, 140], "600 K": [160, 160, 160, 140], "900 K": [170, 170, 160, 150]}}, "undoped_seebeck_coefficient_microvolt_per_K": {"300 K": 1, "600 K": 0, "900 K": -2}, "undoped_seebeck_coefficient_with_scattering_by_density_of_states_microvolt_per_K": {"300 K": 0, "600 K": -3, "900 K": -3}, "undoped_seebeck_coefficient_by_axis_microvolt_per_K": {"a": {"300 K": -6, "600 K": -14, "900 K": -23}, "c": {"300 K": 13, "600 K": 21, "900 K": 26}}, "undoped_conductivity_over_relaxation_time_1e18_per_ohm_m_s": {"300 K": 130, "600 K": 130, "900 K": 130}, "undoped_conductivity_over_relaxation_time_by_axis_1e18_per_ohm_m_s": {"a": {"300 K": 120, "600 K": 120, "900 K": 120}, "c": {"300 K": 160, "600 K": 160, "900 K": 170}}, "undoped_carriers_of_each_sign_per_cm3": {"300 K": 1.2e+21, "600 K": 1.3e+21, "900 K": 1.4e+21}, "fermi_level_above_the_conduction_band_bottom_eV": {"300 K": [0.63, 0.63, 0.64, 0.72], "600 K": [0.63, 0.64, 0.64, 0.72], "900 K": [0.64, 0.64, 0.64, 0.72]}, "conductivity_mass_in_electron_masses": {"300 K": [0.45, 0.45, 0.46, 0.51], "600 K": [0.47, 0.47, 0.47, 0.52], "900 K": [0.49, 0.49, 0.5, 0.55]}, "seebeck_mass_in_electron_masses": {"300 K": [0.79, 0.79, 0.8, 0.83], "600 K": [0.81, 0.81, 0.81, 0.84], "900 K": [0.82, 0.82, 0.82, 0.85]}, "highest_power_factor_over_relaxation_time_1e10_W_per_m_K2_s": {"300 K": 0.048, "600 K": 0.22, "900 K": 0.68}, "doping_at_that_power_factor_per_cm3": {"300 K": 1e+21, "600 K": 1e+21, "900 K": 1e+21}, "seebeck_coefficient_at_that_power_factor_microvolt_per_K": {"300 K": -2, "600 K": -4, "900 K": -7}, "overlap_of_these_bands_eV": 0.97}, "ground_state": {"method": "r²SCAN", "program": "dft", "energy_above_hull_meV_per_atom": 0, "magnetic_order": "none"}, "notes_on_the_results": {"notes": ["The bands are r²SCAN's, corrected by a fit to HSE06's own levels at 60 k-points. Near the edges the fit misses a point that is left out of it by about 27 meV, on average.", "The bands have an overlap of 0.97 eV, against an overlap of 0.83 eV in r²SCAN with spin–orbit coupling. A narrow gap or an overlap can change much with the method, and these results with it. HSE06 was made self-consistent on a thin k-mesh, which can widen a narrow gap by about 0.05 eV. HSE06 places f bands only roughly, so these results would be unreliable if the narrow f bands of La lay near a band edge, which this calculation doesn't tell.", "Within 0.3 eV of their bottom, the conduction bands have minima at a point near k = (0, 0, 0.04) (2 valleys, with one spin), at a point near k = (0.13, 0.13, 0) (6 valleys, with one spin, 0.23 eV higher) and at A (one valley, 0.27 eV higher). Here k is in the reciprocal axes of the conventional cell. Near the valence band's top the fit misses one of HSE06's own levels by 27 meV. Near the conduction band's bottom the fit misses one of HSE06's own levels by 74 meV, so a valley there may be only the fit's, and the electrons' masses and coefficients may be well off. Valleys with a barrier of under 15 meV between them count as one. Where the coupling parts the spins, a valley that is named for a point may lie beside it.", "BoltzTraP2 interpolated the bands from 640 k-points that symmetry leaves distinct, and misses further points in and around the overlap by about 4 meV.", "If the real crystal has a gap, even HSE06 may leave it too narrow or closed, since the structure was relaxed without one, which can move the bonds that set it.", "The undoped crystal's own electrons and holes change the coefficient by 10 μV/K or more up to 10²¹ per cm³ at 300 K, up to 10²¹ at 600 K and up to 10²¹ at 900 K, and the second set's often at heavier doping and lower temperature too. Those values, of which some even have their sign reversed, hang on the overlap, and on giving electrons and holes the same relaxation time.", "The undoped values hang on the overlap, and the coefficient above all on the assumption that electrons and holes have the same relaxation time.", "The highest power factor is sought among the dopings of 10¹⁷ to 10²¹ per cm³ that give the coefficient the carriers' own sign, and leave the Fermi level within 0.5 eV of the overlap. At 300, 600 and 900 K it is still rising at one of those limits. At 300, 600 and 900 K its coefficient is under 100 μV/K in size, so the carriers' own conduction of heat would leave a poor thermoelectric."]}, "run_times": {"this_property": ["r²SCAN+SOC single point with band energies, 13 runs (12 atoms, 384 k-points): from 36 s (bands at 6 k-points) to 76 s (bands at 82 k-points) on 16 vCPUs (AMD EPYC), summing to 13 min.", "Gaussian-process model of a hybrid's correction to the bands, 5 runs: 3 to 4 s each on 4 vCPUs (AMD EPYC), summing to 19 s.", "HSE06+SOC single point with band energies, 5 runs (12 atoms, 3×3×3 k-mesh, light settings): from 9.1 min (bands at 9 k-points) to 13 min (bands at 12 k-points) on 16 vCPUs (AMD EPYC), summing to 55 min.", "BoltzTraP2, band interpolation and Boltzmann transport (12 atoms, 24 bands, 640 irreducible k-points): 33 s on 4 vCPUs (AMD EPYC).", "BoltzTraP2, band interpolation and search for valleys (12 atoms, 24 bands, 640 irreducible k-points): 24 s on 4 vCPUs (AMD EPYC).", "Together these used 18 vCPU-hours."]}}